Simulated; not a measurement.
{"formula": "LaCoGe3", "space_group": "I4mm", "property": "relaxed structure and ground state", "method": {"name": "r²SCANh", "program": "dft", "in_general": "The crystal is relaxed with density functional theory in a plane-wave PAW code, using r²SCANh, a hybrid of r²SCAN with a tenth of exact exchange, with spin. DFT starts from a learned potential's guess (PET-MAD or PET-OMat) where that lies near the starting structure, and from the starting structure too where the guess goes far. A few collinear magnetic orders are tried wherever a moment survives, and the relaxation keeps the starting symmetry unless such an order lowers it. All this is at 0 K, for perfectly ordered crystals, without zero-point energy, spin–orbit coupling, a Hubbard U or long-range dispersion forces. Here r²SCAN relaxes each crystal first and searches its magnetic orders. r²SCANh then relaxes it again on a coarser k-mesh, and its energy is corrected to the usual mesh by the change that r²SCAN shows between the two. That leaves an error of about 2 meV per atom in an insulator, and up to 20 in a metal. Where both functionals give a crystal no moments and a gap of over 0.15 eV, and r²SCAN shows that the coarser mesh displaces its structure, that is corrected in the same way.", "caveats": ["The hcp Co that was compared keeps the crystal's symmetry. In our tests in HSE06, a state of its d orbitals with lower symmetry lay up to 0.11 eV per atom below that, though still above fcc Co."]}, "notes": ["r²SCANh began from r²SCAN's result, and ran on a coarser k-mesh. Its energy is corrected to the usual mesh by the change that r²SCAN shows between the two, which in a metal leaves it uncertain by 5 to 20 meV per atom.", "The hcp Co that was compared keeps the crystal's symmetry. In our tests in HSE06, a state of its d orbitals with lower symmetry lay up to 0.11 eV per atom below that, though still above fcc Co."], "values": {"volume_Å3_per_atom": 18.36, "density_g_per_cm3": 7.52, "formation_energy_eV_per_atom": -0.523, "band_gap_eV": 0.0, "magnetic_order": "none"}, "structure": {"cell": {"a": 4.33, "c": 9.795}, "sites": [["La", "2a", 0, 0, 0], ["Co", "2a", 0, 0, 0.3342], ["Ge", "2a", 0, 0, 0.5671], ["Ge", "4b", 0, 0.5, 0.2423]], "relaxed_in": "r²SCANh", "starting_structure": "a measured one from the Crystallography Open Database", "before_relaxation": {"space_group": "I4mm", "cell": {"a": 4.35, "c": 9.868}, "sites": [["La", "2a", 0, 0, 0], ["Co", "2a", 0, 0, 0.3361], ["Ge", "2a", 0, 0, 0.5659], ["Ge", "4b", 0, 0.5, 0.2353]]}}, "measured": ["Measured at an unlisted temperature: a = 4.350 Å and c = 9.868 Å (Pecharsky et al., Physical Review B 47, 11839, 1993; COD 1527923). The relaxed volume is 1.6% smaller. In the measured cell, the relaxed fractional coordinates put every atom within 0.05 Å of its measured place."], "notes_on_the_results": {"notes": ["Relaxed LaCoGe₃: space group I4mm, 5 atoms in the primitive cell, 18.36 Å³ per atom, 7.52 g/cm³", "Neighbours: La has 12 Ge (4 at 3.13, 4 at 3.21 and 4 at 3.33 Å) and 5 Co (1 at 3.27 and 4 at 3.47 Å). Co has 5 Ge (1 at 2.28 and 4 at 2.34 Å) and 5 La (1 at 3.27 and 4 at 3.47 Å). Ge1 has 1 Co at 2.28 Å, 4 Ge at 2.76 Å and 4 La at 3.13 Å. Ge2 has 2 Co at 2.34 Å (135° apart), 6 Ge (2 at 2.76 and 4 at 3.06 Å) and 4 La (2 at 3.21 and 2 at 3.33 Å).", "Formation energy: −0.523 eV per atom, from double hcp La (space group P6_3/mmc), ferromagnetic fcc Co (space group Fm-3m; r²SCANh puts this form 136 meV per atom lower than hcp Co) and Ge (space group Fd-3m).", "Magnetism: no moments. No lower state with moments came from a search in r²SCAN, or from a start with high spins in r²SCANh.", "r²SCAN had relaxed the crystal to 18.58 Å³ per atom.", "Band gap (r²SCANh): none, so it is a metal."]}, "run_times": {"this_calculation": ["r²SCAN single point, 13 runs: from 5 s (5 atoms, 147 k-points) to 30 s (10 atoms, 216 k-points, spin-polarised, light settings) on 4 vCPUs (AMD EPYC), summing to 2.9 min.", "r²SCAN single point (10 atoms, 256 k-points, spin-polarised, light settings): 16 s on 16 vCPUs (AMD EPYC).", "r²SCAN relaxation (5 atoms, 400 k-points, 4 steps): 13 s on 4 vCPUs (AMD EPYC).", "r²SCANh single point, 3 runs (5 atoms, 147 k-points): from 47 s to 2.9 min (spin-polarised) on 16 vCPUs, summing to 5.1 min.", "r²SCANh relaxation (5 atoms, 147 k-points, 5 steps): 21 min on 16 vCPUs (Intel Xeon).", "Together these used 7.2 vCPU-hours."]}}